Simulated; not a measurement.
{"material": "amorphous SiO₂/largely crystalline HfO₂ with an oxide layer of 50% Sr and 50% Ti", "family": "dipole layers between amorphous silica and largely crystalline hafnia", "design": {"dopant": "Sr", "codopant": "Ti", "share": 50}, "added_cations_1e14_per_cm2": {"Sr": 3.63, "Ti": 3.63}, "method": "Learned potentials made this structure. NEP89 quenched the two films, and PET-MAD relaxed them, and then, with every mass set to 25 u, melted the middle of the stack at 5000 K, held it at 3200 K for 4.5 ps, cooled it to 1400 K in 9 ps and then to 100 K, and relaxed it. r²SCAN at 500 eV (PAW, Γ point, dipole correction) then relaxed it for up to 12 steps, towards 0.12 eV/Å. Atoms tagged 0 stayed where the potentials put them, and those tagged 2 moved as one body. The undoped stacks' and crystalline oxides' values were calculated beforehand in the DFT code, with the same PAW files. A threshold shift is the vacuum step of a blank, which is the same stack with a layer of HfO₂, less this stack's.", "check_against_measurements": "This method missed its check: for six elements, differences between mean shifts were 0.32 V off, where 0.25 was allowed and predicting no change gives 0.44. That supports a large change's direction, and not its size. The other quantities are unchecked. Measured with Sr alone, in other stacks: the most negative of five caps of unknown dose (Kirsch et al., Applied Physics Letters, 2008), whose shifts were 0.25 to 0.6 V in size (Sivasubramani et al., VLSI Symposium 2007). Measured with Ti alone, in other stacks: about +0.25 V for 1 nm of its oxide (Maeng et al., Applied Physics Letters 96, 082905, 2010).", "limits": "There is no silicon channel, gate metal or fixed charge, and the layer was put at the interface by hand. The potentials have no explicit long-range electrostatics. PET-MAD's energies favour large dipoles more than r²SCAN's do, so it probably exaggerates differences between layers. The slab's free faces can set its gap. The melt's height is fixed by an assumed volume for each oxide, which the added thickness mostly repeats.", "note": "This is one small glass. Its step scatters from glass to glass by 0.6 to 1.2 V, depending on the layer, so only the mean of many is a prediction. A state's shares are as the DFT code divides it among the atoms, and another division would give other shares.", "zero_of_the_shifts": "The blank only adds HfO₂ to HfO₂, which should shift nothing, yet its vacuum step lies 0.26 ± 0.05 V from that of the stack with no layer, for an unknown cause. So the zero of these shifts is unsure by about that much, and those from the blank were mostly more negative than the measured ones.", "threshold_shift_of_all_cells_V": {"mean": -0.597, "standard_error": 0.075, "cells": 128, "mean_from_the_stack_with_no_layer": -0.332}, "r2SCAN": {"vacuum_step_hafnia_less_silica_eV": -1.8, "slab_gap_eV": 3.402, "highest_filled_state_shares": {"O": 0.95, "Si": 0.02, "Hf": 0.0, "Sr": 0.01, "Ti": 0.02}, "lowest_empty_state_shares": {"O": 0.2, "Si": 0.01, "Hf": 0.04, "Sr": 0.01, "Ti": 0.75}, "threshold_shift_V": 0.916, "largest_force_left_eV_per_angstrom": 0.075, "dopants": {"Sr": {"effective_coordination_number": 5.31, "oxygen_bond_angstrom": 2.526, "share_of_its_oxygens_on_Si": 0.38, "share_of_its_oxygens_on_Hf": 0.52}, "Ti": {"effective_coordination_number": 4.17, "oxygen_bond_angstrom": 1.856, "share_of_its_oxygens_on_Si": 0.33, "share_of_its_oxygens_on_Hf": 0.5}}, "Si_O_Si_bridges": 45, "oxygens_on_one_Si": 7, "O_O_bonds": 0}, "structure_from_the_learned_potentials": {"cell_angstrom": [10.5, 10.5, 29.0], "elements": "O Si O O O O Si O O O Si O O Si O O Si Si Si O O Si O O O Si Si O Si O O O Si O O Si Si O O Si O Si O Si O O O O Si Si O O Si O O Si O O Si O O O O O O O Si O O O Si O O O Hf O O O O O Hf O O Hf O O Hf O O O Hf O O O Hf O O O Hf O Hf O O O O O O O O O O O Hf O O Hf Hf Hf O O Hf O O Hf Hf Hf Hf Hf Hf Hf O O O Hf Hf Hf O O O O O O Hf O O Sr O O O Sr Sr O Ti O O Sr Ti Ti O Ti O O O O", "tags": "01001000101100110111010010110011010010011000100000010010000101110110111111221222111211221221211221211122211212222211212222212122211111112111121211111111111111111111", "positions_angstrom": [[7.891, 5.193, 6.391], [9.404, 1.91, 10.359], [6.822, 0.282, 8.121], [1.609, 0.13, 8.072], [10.104, 1.519, 8.959], [0.536, 1.276, 5.95], [8.693, 3.921, 7.055], [8.406, 7.182, 8.093], [3.855, 8.844, 12.287], [0.491, 7.145, 7.985], [8.949, 4.664, 10.144], [7.858, 1.772, 9.927], [2.058, 3.404, 5.441], [9.74, 7.282, 9.031], [9.806, 6.033, 10.107], [7.075, 9.164, 10.03], [4.563, 2.6, 8.33], [3.451, 7.873, 13.584], [3.693, 5.313, 11.874], [7.413, 4.774, 10.643], [5.439, 8.671, 7.824], [9.177, 9.759, 13.594], [3.94, 5.146, 5.303], [1.858, 6.798, 5.712], [3.207, 7.926, 9.784], [4.308, 0.776, 6.001], [6.394, 5.995, 10.873], [2.218, 8.284, 14.617], [6.03, 9.64, 8.975], [7.02, 7.79, 5.918], [4.598, 1.251, 12.248], [1.894, 9.757, 11.033], [7.302, 1.797, 8.387], [9.523, 8.484, 10.097], [4.41, 7.724, 5.557], [0.564, 7.515, 6.389], [8.143, 8.498, 10.978], [9.622, 7.086, 5.761], [4.414, 2.258, 5.252], [0.998, 0.413, 11.839], [6.845, 2.395, 15.749], [1.221, 1.483, 8.874], [6.127, 2.892, 8.428], [3.434, 6.524, 6.039], [5.327, 5.592, 12.032], [3.928, 3.719, 7.375], [5.436, 10.142, 5.644], [4.317, 1.161, 7.593], [8.194, 6.815, 6.512], [3.628, 3.622, 5.786], [8.135, 2.38, 7.103], [3.077, 6.397, 12.944], [0.884, 2.815, 6.371], [3.536, 6.479, 7.648], [9.96, 0.865, 11.433], [1.424, 10.497, 6.45], [8.848, 4.271, 8.616], [2.868, 0.084, 5.713], [5.616, 8.594, 6.208], [9.663, 3.432, 10.911], [0.703, 9.109, 6.131], [7.419, 7.124, 11.427], [1.916, 1.359, 12.786], [4.68, 9.964, 9.958], [10.112, 3.799, 6.282], [1.713, 1.588, 10.401], [3.891, 6.573, 9.238], [1.507, 2.741, 7.887], [5.516, 6.471, 9.572], [8.258, 9.345, 12.315], [3.411, 9.216, 10.73], [3.986, 2.608, 9.82], [6.886, 10.239, 16.242], [6.871, 8.69, 19.921], [10.248, 0.633, 22.218], [8.501, 10.017, 21.931], [1.418, 3.76, 18.0], [6.749, 9.695, 23.743], [8.499, 7.294, 21.739], [8.496, 2.044, 21.732], [10.318, 4.869, 18.566], [8.381, 0.995, 18.054], [2.929, 6.105, 16.261], [4.997, 8.548, 23.32], [10.258, 6.174, 20.163], [10.17, 0.923, 19.956], [1.497, 8.549, 23.324], [1.497, 4.771, 21.934], [4.07, 0.952, 15.5], [4.997, 10.018, 21.928], [8.497, 3.295, 23.318], [8.638, 3.808, 18.05], [8.498, 4.769, 21.932], [6.551, 3.438, 19.359], [8.613, 7.657, 19.703], [3.249, 2.002, 23.687], [3.252, 7.254, 23.696], [10.38, 6.561, 15.944], [6.748, 5.882, 22.222], [3.248, 0.976, 20.086], [10.27, 10.308, 18.122], [8.902, 8.576, 14.682], [4.995, 4.77, 21.932], [6.744, 7.254, 23.691], [6.747, 2.003, 23.685], [3.2, 6.096, 20.013], [4.387, 3.695, 16.793], [4.994, 7.295, 21.736], [5.314, 8.727, 17.982], [4.995, 2.044, 21.731], [10.244, 2.001, 23.69], [1.497, 10.019, 21.931], [3.247, 0.633, 22.216], [1.494, 7.297, 21.741], [10.363, 8.755, 19.633], [8.471, 2.338, 19.581], [8.499, 8.547, 23.322], [3.143, 5.005, 18.083], [3.246, 9.695, 23.744], [1.494, 2.046, 21.734], [4.996, 3.295, 23.317], [10.249, 9.694, 23.747], [10.245, 7.252, 23.7], [1.569, 7.595, 19.689], [10.247, 5.885, 22.225], [1.567, 2.261, 19.538], [1.496, 3.297, 23.32], [6.749, 0.632, 22.216], [3.246, 5.885, 22.224], [6.764, 10.05, 18.372], [8.504, 8.829, 17.827], [5.259, 1.138, 17.994], [6.755, 0.91, 20.087], [6.984, 5.132, 18.205], [5.012, 7.495, 19.555], [4.948, 2.2, 19.711], [6.747, 4.443, 23.745], [6.9, 6.154, 19.983], [8.753, 6.33, 18.162], [3.252, 8.594, 19.613], [3.404, 3.435, 19.46], [10.247, 4.442, 23.747], [8.606, 7.412, 16.261], [3.245, 4.443, 23.747], [7.135, 6.065, 16.266], [1.594, 0.538, 15.001], [5.049, 5.918, 18.189], [0.248, 9.966, 13.191], [4.816, 7.906, 14.416], [5.716, 10.189, 13.715], [3.369, 10.052, 17.714], [3.381, 3.858, 12.431], [8.116, 0.97, 15.902], [10.278, 3.419, 19.948], [3.277, 5.48, 10.304], [5.046, 5.626, 15.076], [3.363, 2.185, 11.561], [1.536, 7.293, 16.173], [8.342, 0.585, 14.091], [5.131, 2.093, 16.349], [9.924, 0.424, 16.19], [1.239, 8.808, 17.277], [1.389, 6.31, 18.152], [1.413, 0.974, 18.012]]}, "structure_after_r2SCAN": {"cell_angstrom": [10.5, 10.5, 29.0], "elements": "O Si O O O O Si O O O Si O O Si O O Si Si Si O O Si O O O Si Si O Si O O O Si O O Si Si O O Si O Si O Si O O O O Si Si O O Si O O Si O O Si O O O O O O O Si O O O Si O O O Hf O O O O O Hf O O Hf O O Hf O O O Hf O O O Hf O O O Hf O Hf O O O O O O O O O O O Hf O O Hf Hf Hf O O Hf O O Hf Hf Hf Hf Hf Hf Hf O O O Hf Hf Hf O O O O O O Hf O O Sr O O O Sr Sr O Ti O O Sr Ti Ti O Ti O O O O", "tags": "01001000101100110111010010110011010010011000100000010010000101110110111111221222111211221221211221211122211212222211212222212122211111112111121211111111111111111111", "positions_angstrom": [[7.891, 5.193, 6.391], [9.432, 1.892, 10.363], [6.822, 0.282, 8.121], [1.609, 0.13, 8.072], [10.107, 1.498, 8.953], [0.536, 1.276, 5.95], [8.693, 3.921, 7.055], [8.406, 7.182, 8.093], [4.076, 9.014, 12.208], [0.491, 7.145, 7.985], [9.017, 4.65, 10.139], [7.879, 1.771, 9.934], [2.058, 3.404, 5.441], [9.74, 7.282, 9.031], [9.84, 6.04, 10.108], [7.034, 9.195, 10.102], [4.563, 2.6, 8.33], [3.901, 7.947, 13.455], [3.774, 5.357, 11.853], [7.501, 4.737, 10.69], [5.439, 8.671, 7.824], [9.547, 9.723, 13.431], [3.94, 5.146, 5.303], [1.858, 6.798, 5.712], [3.411, 7.929, 9.792], [4.308, 0.776, 6.001], [6.477, 5.961, 10.827], [2.854, 8.441, 14.632], [6.03, 9.64, 8.975], [7.02, 7.79, 5.918], [4.788, 1.429, 12.258], [2.037, 9.793, 10.895], [7.302, 1.797, 8.387], [9.53, 8.517, 10.048], [4.41, 7.724, 5.557], [0.564, 7.515, 6.389], [8.175, 8.509, 10.954], [9.622, 7.086, 5.761], [4.414, 2.258, 5.252], [1.158, 0.452, 11.713], [7.643, 2.483, 15.661], [1.221, 1.483, 8.874], [6.127, 2.892, 8.428], [3.434, 6.524, 6.039], [5.425, 5.545, 11.994], [3.928, 3.719, 7.375], [5.436, 10.142, 5.644], [4.317, 1.161, 7.593], [8.194, 6.815, 6.512], [3.628, 3.622, 5.786], [8.135, 2.38, 7.103], [3.276, 6.556, 12.845], [0.884, 2.815, 6.371], [3.536, 6.479, 7.648], [10.06, 0.864, 11.426], [1.424, 10.497, 6.45], [8.848, 4.271, 8.616], [2.868, 0.084, 5.713], [5.616, 8.594, 6.208], [9.736, 3.414, 10.891], [0.703, 9.109, 6.131], [7.474, 7.12, 11.381], [2.087, 1.374, 12.696], [4.713, 10.095, 9.881], [10.112, 3.799, 6.282], [1.738, 1.613, 10.385], [3.979, 6.547, 9.21], [1.507, 2.741, 7.887], [5.612, 6.387, 9.506], [8.414, 9.332, 12.296], [3.537, 9.265, 10.664], [3.994, 2.652, 9.815], [7.623, 10.314, 16.148], [7.696, 8.732, 19.78], [11.109, 0.694, 22.045], [9.361, 10.078, 21.758], [2.257, 3.805, 17.842], [7.609, 9.756, 23.569], [9.36, 7.355, 21.566], [9.357, 2.105, 21.558], [11.147, 4.897, 18.409], [9.209, 1.024, 17.919], [3.741, 6.166, 16.092], [5.858, 8.609, 23.147], [11.111, 6.226, 19.986], [11.02, 0.976, 19.793], [2.358, 8.611, 23.15], [2.357, 4.832, 21.76], [4.843, 0.999, 15.354], [5.858, 10.079, 21.755], [9.358, 3.356, 23.144], [9.48, 3.832, 17.895], [9.359, 4.83, 21.758], [7.391, 3.48, 19.199], [9.43, 7.69, 19.535], [4.11, 2.064, 23.514], [4.113, 7.315, 23.523], [11.154, 6.638, 15.794], [7.608, 5.944, 22.049], [4.085, 1.033, 19.908], [11.074, 10.341, 17.981], [9.37, 8.532, 14.516], [5.856, 4.831, 21.759], [7.605, 7.316, 23.517], [7.607, 2.064, 23.512], [4.035, 6.154, 19.834], [5.202, 3.75, 16.632], [5.854, 7.356, 21.563], [6.127, 8.771, 17.833], [5.856, 2.105, 21.558], [11.105, 2.062, 23.517], [2.358, 10.08, 21.757], [4.108, 0.694, 22.043], [2.355, 7.358, 21.568], [11.155, 8.814, 19.515], [9.308, 2.382, 19.415], [9.36, 8.608, 23.149], [3.982, 5.052, 17.92], [4.107, 9.757, 23.57], [2.355, 2.107, 21.56], [5.857, 3.356, 23.144], [11.11, 9.755, 23.573], [11.106, 7.313, 23.526], [2.382, 7.672, 19.503], [11.108, 5.946, 22.052], [2.404, 2.301, 19.353], [2.356, 3.358, 23.146], [7.61, 0.693, 22.042], [4.107, 5.946, 22.051], [7.576, 10.096, 18.243], [9.298, 8.854, 17.674], [6.055, 1.19, 17.85], [7.595, 0.966, 19.928], [7.806, 5.151, 18.045], [5.832, 7.533, 19.393], [5.782, 2.264, 19.55], [7.607, 4.504, 23.572], [7.742, 6.188, 19.822], [9.565, 6.344, 18.0], [4.081, 8.644, 19.466], [4.244, 3.492, 19.286], [11.108, 4.503, 23.574], [9.359, 7.421, 16.123], [4.106, 4.504, 23.574], [7.912, 6.068, 16.109], [2.251, 0.428, 14.806], [5.884, 5.959, 18.031], [0.592, 9.872, 12.984], [5.376, 7.915, 14.072], [6.167, 10.322, 13.454], [4.179, 10.112, 17.56], [3.382, 3.932, 12.426], [8.858, 1.008, 15.768], [11.126, 3.465, 19.79], [3.347, 5.485, 10.284], [5.83, 5.726, 14.873], [3.472, 2.258, 11.569], [2.301, 7.311, 16.128], [8.875, 0.611, 13.964], [5.928, 2.135, 16.205], [10.656, 0.359, 16.018], [2.052, 8.813, 17.277], [2.217, 6.338, 17.986], [2.202, 1.026, 17.817]]}, "run_times": ["melt and quench of 2 cells with the learned potential PET-MAD, 64 runs (164 atoms): 2,207 to 5,026 s each on 4 vCPUs (AMD EPYC, Intel Xeon).", "r²SCAN relaxation, 128 runs (164 atoms): 118 to 1,129 s each on 16 vCPUs (AMD EPYC, Intel Xeon).", "HSE06 single point, 4 runs (164 atoms): 443 to 894 s each on 16 vCPUs (AMD EPYC, Intel Xeon)."]}